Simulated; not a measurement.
{"formula": "K2PbO3", "space_group": "Pnma", "property": "orbital make-up of the electronic states", "method": {"name": "r²SCAN, with Löwdin's projections of the states", "program": "our DFT code", "known_error": "In our tests on 61 crystals, our DFT code and VASP agreed within 0.05 eV on a centre and 1 point on a share nine times in ten, but another choice of orbitals often changes a share by 10 to 60% of itself, and typically moves a centre by 0.1 eV, or by 0.3 for an early metal's d and 0.7 for a metal's p."}, "notes": ["Our DFT code projects the states on free atoms' orbitals, made orthogonal by Löwdin's method, and our own script averages over energy, so counts and shares are approximate.", "A shell's centre is the mean energy of the middle 80% of its filled states, over all its element's atoms, and its marks are the means around their 10% and 90% points. Its count includes its share of the bonds, so a formally empty shell has one too.", "What a shell has below the lowest energy that is counted, as in the 2s bands of N, O and F, is left out, so its count can be short.", "Energies are from the valence-band top, and states are counted down to −12 eV, or −17 for K 3p and Pb 6s. A shell may have gaps between its marks, so its centre is a mean and needn't be a level. Weight in a distant band can pull a mark far out, and the centre too.", "The shares of the highest filled and the lowest empty state are means over any states that are degenerate with them. Those within 0.3 eV can differ, since a flatter band nearby can outweigh that state.", "These states are calculated without spin–orbit coupling, which would split Pb 6p.", "The remaining notes are on the crystal's structure and ground state.", "A real form can lie above another if it is made at high pressure or temperature. DFT can also misrank two forms, as r²SCAN puts rutile above anatase, and hcp Co above bcc.", "The gap in r²SCAN is typically 20 to 30% too narrow, by our tests."], "caution": "Some of these results are doubtful; see the notes after them.", "values": {"filled_shells": {"K 3p": {"electrons_per_atom": 6.0, "centre_eV": -11.83, "lower_mark_eV": -12.0, "upper_mark_eV": -11.7}, "Pb 6s": {"electrons_per_atom": 1.0, "centre_eV": -6.24, "lower_mark_eV": -6.9, "upper_mark_eV": -5.7}, "Pb 6p": {"electrons_per_atom": 1.0, "centre_eV": -2.37, "lower_mark_eV": -3.2, "upper_mark_eV": -1.3}, "O 2p": {"electrons_per_atom": 5.0, "centre_eV": -1.08, "lower_mark_eV": -3.5, "upper_mark_eV": -0.2}}, "shares_within_0.3_eV_of_the_valence_band_top_percent": {"O 2p": 96, "Pb 6p": 1, "the rest": 4}, "shares_within_0.3_eV_of_the_conduction_band_bottom_percent": {"O 2p": 42, "Pb 6s": 16, "Pb 6p": 1, "the rest": 42}, "shares_of_the_highest_filled_state_percent": {"O 2p": 96, "Pb 6p": 1, "the rest": 3}, "shares_of_the_lowest_empty_state_percent": {"O 2p": 38, "Pb 6s": 14, "the rest": 48}}, "structure": {"cell": {"a": 6.019, "b": 10.572, "c": 6.954}, "sites": [["K", "8d", 0.2314, 0.0857, 0.1117], ["Pb", "4c", 0.2689, 0.25, 0.6508], ["O", "4c", 0.3743, 0.25, 0.3736], ["O", "8d", 0.0066, 0.1158, 0.719]], "relaxed_in": "r²SCAN", "starting_structure": "a calculated one from the Materials Project"}, "ground_state": {"method": "r²SCAN", "program": "our DFT code", "energy_above_hull_meV_per_atom": 27, "magnetic_order": "none"}, "notes_on_the_results": {"notes": ["The highest energy at which K 3p holds most of the states is −11.62 eV, and the next band begins 4.80 eV above that.", "The rest of the states lies in shells that aren't named, such as most elements' outer s, or in no orbital, as between the atoms. At the conduction-band bottom it is so large that the named shells are a poor description. Most metals' empty p shells aren't projected on, so their neighbours' counts and shares take in part of that weight.", "The remaining notes are on the crystal's structure and ground state.", "The crystal lies 27 meV per atom above another structure of this formula, a measured one (COD 1527292) in space group P6_3/mcm."]}, "run_times": {"this_property": ["Our DFT code, r²SCAN single point with density of states (24 atoms, 48 k-points, 432-point k-mesh for the density of states): 33 s on 16 vCPUs (AMD EPYC)."]}}